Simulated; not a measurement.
{"formula": "Cu3RhF8", "space_group": "P1", "property": "electric field gradients and quadrupole couplings", "method": {"name": "r²SCAN+U (U = 3 eV on Cu)", "program": "dft", "known_error": "In our tests on 74 crystals, none a known magnet or with a U, 83 quadrupole couplings lay typically 10% from the measured ones, but small ones can be far off, and in four salts with nearly degenerate d orbitals Fe's Mössbauer splittings were mostly 1.6 to 3 times too large."}, "notes": ["The gradients are for atoms at rest. Vzz is the tensor's principal value of largest size. A coupling is the size of eQVzz/h, for the isotope's tabulated quadrupole moment Q (Stone, IAEA, INDC(NDS)-0833, 2021). A site's number counts its element's sites in the structure's order.", "The gradients are those of the magnetic state, whose order, uneven filling of the orbitals or slight distortion can give a site a gradient or an asymmetry that the structure's symmetry forbids. Where it makes a site's atoms differ, the largest is given. An NQR line leaves out the hyperfine field of that order, which would split it.", "The remaining notes are on the crystal's structure and ground state.", "In our tests on five chlorides and bromides, the gap in r²SCAN with a U was up to 1.5 eV too narrow. We have tested no fluoride, whose gap may be several eV too narrow.", "r²SCAN+U can choose the wrong magnetic order, or give one to a crystal that really has none.", "Where Cu is beyond divalent, the gap and the moments can be false: r²SCAN with a U gave both to LaCuO₃, whose films are paramagnetic metals (Wang et al., arXiv:2504.07369, 2025).", "With a U, an order of the d orbitals can distort a crystal far more than it really does."], "caution": "Some of these results are doubtful; see the notes after them.", "structure": {"cell": {"a": 5.378, "b": 5.406, "c": 6.172, "alpha": 86.31, "beta": 86.83, "gamma": 63.1}, "sites": [["Cu", "1a", 0, 0, 0], ["Cu", "1a", 0.0042, 0.4781, 0.4815], ["Cu", "1a", 0.498, 0.4991, 0.2412], ["Rh", "1a", 0.4817, 0.5055, 0.7512], ["F", "1a", 0.0739, 0.7312, 0.7706], ["F", "1a", 0.0993, 0.7131, 0.2464], ["F", "1a", 0.4284, 0.2747, 0.5378], ["F", "1a", 0.4641, 0.2811, 0.0102], ["F", "1a", 0.4958, 0.7595, 0.9584], ["F", "1a", 0.5453, 0.7011, 0.4831], ["F", "1a", 0.8901, 0.2807, 0.2208], ["F", "1a", 0.8966, 0.281, 0.7465]], "relaxed_in": "r²SCAN+U (U = 3 eV on Cu)", "starting_structure": "a calculated one from the Alexandria database"}, "values": {"sites": {"Cu1": {"Vzz_1e21_V_per_m2": -12.3, "asymmetry": 0.19, "Vzz_axis": "at 86° to its shortest bond (to F)", "isotope": "63Cu", "quadrupole_coupling_size_MHz": 65.4, "highest_NQR_line_MHz": 32.9}, "Cu2": {"Vzz_1e21_V_per_m2": 5.26, "asymmetry": 0.5, "Vzz_axis": "towards a neighbouring F", "isotope": "63Cu", "quadrupole_coupling_size_MHz": 28.0, "highest_NQR_line_MHz": 14.6}, "Cu3": {"Vzz_1e21_V_per_m2": -22.3, "asymmetry": 0.86, "Vzz_axis": "at 89° to its shortest bond (to F)", "isotope": "63Cu", "quadrupole_coupling_size_MHz": 119, "highest_NQR_line_MHz": 66.2}, "Rh": {"Vzz_1e21_V_per_m2": -3.18, "asymmetry": 0.79}, "F1": {"Vzz_1e21_V_per_m2": -13.4, "asymmetry": 0.9}, "F2": {"Vzz_1e21_V_per_m2": -11.4, "asymmetry": 0.38}, "F3": {"Vzz_1e21_V_per_m2": 11.5, "asymmetry": 0.25}, "F4": {"Vzz_1e21_V_per_m2": 12.3, "asymmetry": 0.68}, "F5": {"Vzz_1e21_V_per_m2": 13.4, "asymmetry": 0.13}, "F6": {"Vzz_1e21_V_per_m2": 9.98, "asymmetry": 0.51}, "F7": {"Vzz_1e21_V_per_m2": -10.5, "asymmetry": 0.58}, "F8": {"Vzz_1e21_V_per_m2": -13.7, "asymmetry": 0.41}}}, "ground_state": {"method": "r²SCAN+U", "program": "dft", "energy_above_hull_meV_per_atom": 131, "magnetic_order": "ferromagnetic", "kind_of_order_is_decided_in_this_method": false}, "notes_on_the_results": {"notes": ["By Löwdin's projections, Cu1's d orbitals hold 9.40 electrons, and dxy + dx²−y² − (dxz + dyz)/2 − dz² is −0.54, with z along the axis of Vzz; Cu2's d orbitals hold 9.70 electrons, and dxy + dx²−y² − (dxz + dyz)/2 − dz² is +0.21, with z along the axis of Vzz; Cu3's d orbitals hold 9.19 electrons, and dxy + dx²−y² − (dxz + dyz)/2 − dz² is −0.69, with z along the axis of Vzz. These counts move charge from anions to cations, so they compare only between sites with like neighbours, and to about 0.03 electron. A positive imbalance makes Vzz more positive, but uneven p orbitals, which aren't counted, often outweigh it.", "Where the asymmetry is near 1, Vzz's sign and axis say little.", "The remaining notes are on the crystal's structure and ground state.", "The crystal's relaxation began in space group C222 with 12 atoms in the primitive cell, and didn't keep that symmetry.", "The magnetic order is undecided, since the lowest states are too close to rank with confidence.", "The electrons with a U may settle in several states, and this is the lowest that a search found in this cell."]}, "run_times": {"this_property": ["r²SCAN+U single point with electric field gradients (48 atoms, 168 k-points, spin-polarised): 10 min on 32 vCPUs (AMD EPYC).", "r²SCAN+U single point with electric field gradients (48 atoms, 90 k-points, spin-polarised): 15 min on 16 vCPUs (AMD EPYC).", "r²SCAN+U single point (48 atoms, 144 k-points, spin-polarised): 9.8 min on 32 vCPUs (AMD EPYC).", "Together these used 15 vCPU-hours."]}}